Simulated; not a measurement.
{"material": "Mo(110) on N-ended TaN(10−12) (tungsten carbide structure)", "family": "metal films on conducting carbides and nitrides", "design": {"metal": "Mo(110)", "substrate": "theta-TaN(10-12):N"}, "interface": "Mo(110) on N-ended TaN(10−12) (tungsten carbide structure)", "metal_structure": "bcc", "model": "A clean film on a clean face, at 0 K. It is strained to a common cell with at least six of its atoms to a layer, and never to a smaller one or a multiple of that, even where the two lattices match, so it usually meets the face at many different sites. The work of adhesion is the work to part them, or twice the metal's surface energy if that is less. The contact angle follows from it by the Young–Dupré equation.", "method": "r²SCAN+rVV10 with PAW at 450 eV, in the DFT code. The learned potential PET-MAD searched for the face's reconstruction and the film's placing, and DFT relaxed the lowest that it found, with the ceramic's lower half held and the film's outer layers rigid. There is no dipole correction. Each material's crystal and surface energy, and an insulator's band edges, were calculated once beforehand, and aren't among this design's timed runs.", "check_against_measurements": {"summary": "The work of adhesion was compared with published wetting, mostly read at second hand (Samsonov 1980, Xiao 1996, Nicholas 1998, Frage 2002, and others). Nearly all is of liquid drops, whose works were divided by 0.78, the median ratio of the liquids' measured tensions to the calculated surface energies. Only six pairs on these crystals were scored, too few for a verdict. Changes between Ag, Cu, Co and Ni on TiN were 0.89 J/m² off, against 1.68 for predicting none. The one change of substrate was 2.7 J/m² off, against a single doubtful angle for Co on ZrN, so the least change is supported only for a change of metal. On TiN and TiC, Ag, Cu, Co and Sn came out 0.5 to 1.2 J/m² too high. Pairs that reacted in the laboratory or were disputed were left out, though some are allowed here, such as Co on TiC. The angle was not scored, and the height is unchecked. Those six are all on the rock salt structure. Two that were found later, Cu on Mo₂C and Ag on Ti₂SnC, were missed by 0.1 and 0.2 J/m². The second was calculated to wet fully, so its value is just twice silver's surface energy. The other structures are unchecked, as are films of Sb, Bi and compounds.", "properties": {"work of adhesion": {"bar": "missed, with an error in a change of 1.30 J/m² where at most 0.45 was allowed, on 4 independent changes where 8 were needed", "least_change_taken_as_resolved": "1.5 J/m²"}}}, "warnings": ["This face's ending names its highest atoms, or an ionic crystal's highest cation, which needn't make up its whole outer plane."], "work_of_adhesion_J_per_m2": 3.71, "work_to_part_J_per_m2": 3.71, "work_to_part_before_sides_relax_J_per_m2": 5.41, "work_to_part_by_PET_MAD_J_per_m2": 3.26, "given_back_as_sides_relax_J_per_m2": {"film": 0.6, "ceramic": 1.1}, "contact_angle_degrees": 84, "metal_surface_energy_J_per_m2": 3.37, "ceramic_surface_energy_mean_of_both_faces_J_per_m2": 3.75, "first_layer_above_highest_ceramic_atom_angstrom": 1.37, "first_layer_to_nearest_ceramic_atom": {"Mo–N": {"least_angstrom": 1.97, "mean_angstrom": 2.33, "film_atoms": 12, "film_atoms_near_the_least": 8, "near_means_within_angstrom": 0.35}, "Mo–Ta": {"least_angstrom": 2.73, "mean_angstrom": 2.9, "film_atoms": 12, "film_atoms_near_the_least": 10, "near_means_within_angstrom": 0.35}}, "in_the_top_angstrom_of_a_cell_of_the_bare_face": "1 N and 1 Ta", "area_angstrom2": 85.5, "film_principal_strains": [0.0234, -0.0039], "angle_as_laid_between_film_shortest_in_plane_bond_and_face_shortest_repeat_degrees": 44.9, "k_mesh": [3, 3, 1], "crystals": ["TaN is indexed in P-6m2, with a = 2.930 Å, c = 2.880 Å, as DFT relaxed it. It started from the Crystallography Open Database's entry 1538016, which PET-MAD relaxed first."], "structure_relaxed_by_PET_MAD": {"cell_angstrom": [[2.585, 7.855, 0.0], [-9.159, 5.237, 0.0], [0.0, 0.0, 27.335]], "elements": ["N", "N", "N", "N", "N", "Ta", "Ta", "Ta", "Ta", "Ta", "N", "N", "N", "N", "N", "Ta", "Ta", "Ta", "Ta", "Ta", "N", "N", "N", "N", "N", "Ta", "Ta", "Ta", "Ta", "Ta", "N", "N", "N", "N", "N", "Ta", "Ta", "Ta", "Ta", "Ta", "N", "N", "N", "N", "N", "Ta", "Ta", "Ta", "Ta", "Ta", "N", "N", "N", "N", "N", "Ta", "Ta", "Ta", "Ta", "Ta", "N", "N", "N", "N", "N", "Ta", "Ta", "Ta", "Ta", "Ta", "Mo", "Mo", "Mo", "Mo", "Mo", "Mo", "Mo", "Mo", "Mo", "Mo", "Mo", "Mo", "Mo", "Mo", "Mo", "Mo", "Mo", "Mo", "Mo", "Mo", "Mo", "Mo", "Mo", "Mo", "Mo", "Mo", "Mo", "Mo", "Mo", "Mo", "Mo", "Mo", "Mo", "Mo", "Mo", "Mo", "Mo", "Mo", "Mo", "Mo", "Mo", "Mo", "Mo", "Mo", "Mo", "Mo", "Mo", "Mo"], "positions_angstrom": [[-0.715, 1.339, 13.488], [-6.224, 11.708, 13.71], [-4.841, 9.111, 13.738], [-3.4, 6.524, 13.681], [-2.018, 3.938, 13.58], [-6.678, 9.794, 12.914], [-5.328, 7.152, 12.926], [-3.976, 4.539, 12.925], [-2.69, 1.938, 12.912], [1.144, 7.21, 12.89], [-7.175, 6.187, 12.384], [-5.851, 3.58, 12.373], [-1.969, 8.839, 12.342], [-0.69, 6.228, 12.348], [0.646, 3.581, 12.393], [0.081, 1.653, 11.669], [-5.208, 12.132, 11.768], [-3.894, 9.524, 11.752], [-2.582, 6.917, 11.726], [-1.256, 4.297, 11.692], [-5.894, 8.516, 11.235], [-4.574, 5.896, 11.236], [-3.263, 3.284, 11.215], [0.623, 8.524, 11.192], [-7.218, 11.141, 11.223], [-7.815, 9.187, 10.384], [-6.494, 6.559, 10.394], [-5.189, 3.946, 10.401], [-1.293, 9.192, 10.384], [0.017, 6.57, 10.375], [-8.446, 5.573, 9.991], [-4.562, 10.824, 10.013], [-3.253, 8.212, 9.995], [-1.934, 5.594, 9.978], [-0.603, 2.977, 9.974], [-5.17, 8.878, 9.161], [-3.856, 6.26, 9.161], [-2.541, 3.642, 9.161], [-1.226, 1.024, 9.161], [-6.485, 11.497, 9.161], [-7.111, 7.904, 8.696], [-5.796, 5.286, 8.696], [-4.482, 2.667, 8.696], [-0.582, 7.904, 8.696], [0.733, 5.286, 8.696], [0.098, 3.328, 7.897], [-7.745, 5.946, 7.897], [-3.846, 11.183, 7.897], [-2.531, 8.564, 7.897], [-1.216, 5.946, 7.897], [-4.475, 7.588, 7.48], [-3.16, 4.969, 7.48], [-1.846, 2.351, 7.48], [2.054, 7.588, 7.48], [-5.79, 10.206, 7.48], [-6.435, 8.243, 6.587], [-5.12, 5.625, 6.587], [-3.806, 3.007, 6.587], [0.094, 8.243, 6.587], [1.409, 5.625, 6.587], [-8.404, 7.255, 6.297], [-7.089, 4.637, 6.297], [-3.189, 9.873, 6.297], [-1.874, 7.255, 6.297], [-0.56, 4.637, 6.297], [-1.208, 2.67, 5.5], [-9.052, 5.289, 5.5], [-5.152, 10.525, 5.5], [-3.837, 7.907, 5.5], [-2.522, 5.289, 5.5], [-7.952, 10.995, 15.234], [-7.273, 13.694, 15.336], [-9.872, 13.559, 15.275], [-12.529, 13.482, 15.075], [-6.241, 16.181, 14.482], [-9.12, 16.244, 15.394], [-11.671, 16.178, 15.193], [-14.298, 16.04, 15.221], [-8.065, 18.758, 14.862], [-11.018, 18.818, 15.357], [-13.592, 18.842, 15.099], [-12.855, 21.396, 15.271], [-7.146, 9.631, 17.362], [-6.216, 12.239, 17.398], [-9.004, 12.213, 17.37], [-11.675, 12.215, 17.362], [-5.402, 14.855, 17.348], [-8.112, 14.884, 17.455], [-10.876, 14.842, 17.395], [-13.519, 14.814, 17.42], [-7.23, 17.498, 17.284], [-9.985, 17.509, 17.438], [-12.726, 17.467, 17.375], [-11.854, 20.113, 17.418], [-8.056, 10.932, 19.612], [-7.194, 13.55, 19.612], [-9.915, 13.55, 19.612], [-12.636, 13.55, 19.612], [-6.333, 16.169, 19.612], [-9.053, 16.169, 19.612], [-11.774, 16.169, 19.612], [-14.494, 16.169, 19.612], [-8.192, 18.787, 19.612], [-10.912, 18.787, 19.612], [-13.633, 18.787, 19.612], [-12.771, 21.405, 19.612], [-7.127, 9.623, 21.835], [-6.265, 12.241, 21.835], [-8.986, 12.241, 21.835], [-11.706, 12.241, 21.835], [-5.404, 14.86, 21.835], [-8.124, 14.86, 21.835], [-10.844, 14.86, 21.835], [-13.565, 14.86, 21.835], [-7.262, 17.478, 21.835], [-9.983, 17.478, 21.835], [-12.703, 17.478, 21.835], [-11.842, 20.096, 21.835]]}, "structure_relaxed_by_DFT": {"cell_angstrom": [[2.585, 7.855, 0.0], [-9.159, 5.237, 0.0], [0.0, 0.0, 27.335]], "elements": ["N", "N", "N", "N", "N", "Ta", "Ta", "Ta", "Ta", "Ta", "N", "N", "N", "N", "N", "Ta", "Ta", "Ta", "Ta", "Ta", "N", "N", "N", "N", "N", "Ta", "Ta", "Ta", "Ta", "Ta", "N", "N", "N", "N", "N", "Ta", "Ta", "Ta", "Ta", "Ta", "N", "N", "N", "N", "N", "Ta", "Ta", "Ta", "Ta", "Ta", "N", "N", "N", "N", "N", "Ta", "Ta", "Ta", "Ta", "Ta", "N", "N", "N", "N", "N", "Ta", "Ta", "Ta", "Ta", "Ta", "Mo", "Mo", "Mo", "Mo", "Mo", "Mo", "Mo", "Mo", "Mo", "Mo", "Mo", "Mo", "Mo", "Mo", "Mo", "Mo", "Mo", "Mo", "Mo", "Mo", "Mo", "Mo", "Mo", "Mo", "Mo", "Mo", "Mo", "Mo", "Mo", "Mo", "Mo", "Mo", "Mo", "Mo", "Mo", "Mo", "Mo", "Mo", "Mo", "Mo", "Mo", "Mo", "Mo", "Mo", "Mo", "Mo", "Mo", "Mo"], "positions_angstrom": [[-0.694, 1.341, 13.471], [-6.278, 11.722, 13.696], [-4.846, 9.122, 13.728], [-3.352, 6.522, 13.661], [-1.99, 3.926, 13.526], [-6.649, 9.829, 12.892], [-5.292, 7.168, 12.917], [-3.94, 4.551, 12.903], [-2.666, 1.94, 12.903], [1.12, 7.239, 12.888], [-7.157, 6.193, 12.393], [-5.846, 3.596, 12.395], [-1.968, 8.844, 12.364], [-0.704, 6.219, 12.391], [0.661, 3.585, 12.389], [0.105, 1.67, 11.657], [-5.178, 12.148, 11.733], [-3.869, 9.539, 11.726], [-2.561, 6.926, 11.686], [-1.233, 4.299, 11.654], [-5.868, 8.527, 11.231], [-4.556, 5.904, 11.223], [-3.247, 3.29, 11.201], [0.643, 8.537, 11.191], [-7.194, 11.155, 11.219], [-7.794, 9.201, 10.378], [-6.477, 6.569, 10.393], [-5.177, 3.953, 10.397], [-1.284, 9.198, 10.384], [0.03, 6.578, 10.379], [-8.43, 5.58, 9.998], [-4.543, 10.833, 10.013], [-3.233, 8.222, 9.999], [-1.917, 5.603, 9.988], [-0.593, 2.98, 9.982], [-5.17, 8.878, 9.161], [-3.856, 6.26, 9.161], [-2.541, 3.642, 9.161], [-1.226, 1.024, 9.161], [-6.485, 11.497, 9.161], [-7.111, 7.904, 8.696], [-5.796, 5.286, 8.696], [-4.482, 2.667, 8.696], [-0.582, 7.904, 8.696], [0.733, 5.286, 8.696], [0.098, 3.328, 7.897], [-7.745, 5.946, 7.897], [-3.846, 11.183, 7.897], [-2.531, 8.564, 7.897], [-1.216, 5.946, 7.897], [-4.475, 7.588, 7.48], [-3.16, 4.969, 7.48], [-1.846, 2.351, 7.48], [2.054, 7.588, 7.48], [-5.79, 10.206, 7.48], [-6.435, 8.243, 6.587], [-5.12, 5.625, 6.587], [-3.806, 3.007, 6.587], [0.094, 8.243, 6.587], [1.409, 5.625, 6.587], [-8.404, 7.255, 6.297], [-7.089, 4.637, 6.297], [-3.189, 9.873, 6.297], [-1.874, 7.255, 6.297], [-0.56, 4.637, 6.297], [-1.208, 2.67, 5.5], [-9.052, 5.289, 5.5], [-5.152, 10.525, 5.5], [-3.837, 7.907, 5.5], [-2.522, 5.289, 5.5], [-7.944, 10.961, 15.224], [-7.186, 13.666, 15.289], [-9.861, 13.525, 15.205], [-12.495, 13.483, 15.015], [-6.127, 16.152, 14.463], [-9.107, 16.298, 15.342], [-11.661, 16.169, 15.082], [-14.312, 16.113, 15.19], [-8.107, 18.781, 14.713], [-10.99, 18.819, 15.321], [-13.568, 18.8, 15.043], [-12.82, 21.392, 15.252], [-7.125, 9.631, 17.33], [-6.196, 12.228, 17.369], [-8.984, 12.227, 17.32], [-11.653, 12.238, 17.32], [-5.37, 14.841, 17.329], [-8.063, 14.893, 17.37], [-10.845, 14.855, 17.335], [-13.492, 14.833, 17.362], [-7.209, 17.499, 17.263], [-9.949, 17.52, 17.388], [-12.697, 17.466, 17.335], [-11.813, 20.129, 17.37], [-8.027, 10.939, 19.552], [-7.166, 13.557, 19.552], [-9.886, 13.557, 19.552], [-12.607, 13.557, 19.552], [-6.304, 16.175, 19.552], [-9.024, 16.175, 19.552], [-11.745, 16.175, 19.552], [-14.465, 16.175, 19.552], [-8.163, 18.794, 19.552], [-10.883, 18.794, 19.552], [-13.604, 18.794, 19.552], [-12.742, 21.412, 19.552], [-7.098, 9.63, 21.775], [-6.236, 12.248, 21.775], [-8.957, 12.248, 21.775], [-11.677, 12.248, 21.775], [-5.375, 14.866, 21.775], [-8.095, 14.866, 21.775], [-10.816, 14.866, 21.775], [-13.536, 14.866, 21.775], [-7.233, 17.484, 21.775], [-9.954, 17.484, 21.775], [-12.674, 17.484, 21.775], [-11.813, 20.103, 21.775]]}, "run_times": ["search of a film's placings with PET-MAD (118 atoms): 129 s on 16 vCPUs (AMD EPYC).", "r²SCAN+rVV10 relaxation of a slab, 5 runs (48 to 118 atoms): 21 to 450 s each on 16 vCPUs (AMD EPYC, Intel Xeon)."]}